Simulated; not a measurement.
{"formula": "Sr2Pt4SnGe3", "space_group": "P-4m2", "property": "Bader charges", "method": {"name": "r²SCAN, with Bader's analysis of the density", "program": "our DFT code", "known_error": "In our tests on over 100 crystals, our DFT code's and VASP's mean charges of an element differed by 0.01 e in the median, and by about 0.3 e at most, in perchlorates, where our DFT code's match a calculation with all the electrons."}, "notes": ["Sites are numbered by element in the order of the structure's list, and are given only where an element's atoms differ by 0.05 e or more.", "A Bader charge is not an oxidation state: in a salt it's usually smaller, and in an alloy it also counts how the atoms share the space.", "Our own script averages the atoms' charges, and gives any maximum of the density on a bond between two like atoms of a non-metal or metalloid to those atoms.", "Electrons between the atoms, as in an electride, count as an atom's unless the density has a maximum there.", "The values leave out spin–orbit coupling."], "values": {"mean_charges_e": {"Sr": 1.44, "Pt": -1.09, "Sn": 0.6, "Ge": 0.29}, "charges_of_unlike_sites_e": {"Pt1": -0.87, "Pt2": -0.87, "Pt3": -1.3, "Ge1": 0.17, "Ge2": 0.35}, "mean_basin_volumes_Å3": {"Sr": 17.9, "Pt": 24.8, "Sn": 19.5, "Ge": 16.9}}, "structure": {"cell": {"a": 4.467, "c": 10.281}, "sites": [["Sr", "2g", 0, 0.5, 0.2443], ["Pt", "1a", 0, 0, 0], ["Pt", "1b", 0.5, 0.5, 0], ["Pt", "2g", 0, 0.5, 0.6375], ["Sn", "1c", 0.5, 0.5, 0.5], ["Ge", "1d", 0, 0, 0.5], ["Ge", "2g", 0, 0.5, 0.8808]], "relaxed_in": "r²SCAN", "starting_structure": "a calculated one from the Alexandria database"}, "ground_state": {"method": "r²SCAN", "program": "our DFT code", "energy_above_hull_meV_per_atom": 26, "magnetic_order": "none"}, "run_times": {"this_property": ["Our DFT code, r²SCAN single point with Bader charges (10 atoms, 432 k-points): 38 s on 4 vCPUs (AMD EPYC)."]}}